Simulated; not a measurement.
{"formula": "Cd2Si2As3P", "space_group": "C2", "property": "Bader charges", "method": {"name": "r²SCAN, with Bader's analysis of the density", "program": "our DFT code", "known_error": "In our tests on over 100 crystals, our DFT code's and VASP's mean charges of an element differed by 0.01 e in the median, and by about 0.3 e at most, in perchlorates, where our DFT code's match a calculation with all the electrons."}, "notes": ["A Bader charge is not an oxidation state: in a salt it's usually smaller, and in an alloy it also counts how the atoms share the space.", "Our own script averages the atoms' charges, and gives any maximum of the density on a bond between two like atoms of a non-metal or metalloid to those atoms.", "The remaining notes are on the crystal's structure and ground state.", "The gap in r²SCAN is typically 20 to 30% too narrow, by our tests."], "structure": {"cell": {"a": 12.241, "b": 5.881, "c": 5.842, "beta": 117.92}, "sites": [["Cd", "4c", 0.1211, 0, 0.8629], ["Si", "4c", 0.123, 0.5133, 0.3782], ["As", "2a", 0, 0.3008, 0], ["As", "4c", 0.2497, 0.7608, 0.2889], ["P", "2b", 0, 0.7117, 0.5]], "relaxed_in": "r²SCAN", "starting_structure": "a calculated one from the Open Quantum Materials Database"}, "values": {"mean_charges_e": {"Cd": 0.6, "Si": 1.55, "As": -0.98, "P": -1.35}, "mean_basin_volumes_Å3": {"Cd": 22.0, "Si": 12.4, "As": 29.5, "P": 28.4}}, "ground_state": {"method": "r²SCAN", "program": "our DFT code", "energy_above_hull_meV_per_atom": 3, "magnetic_order": "none"}, "run_times": {"this_property": ["Our DFT code, r²SCAN single point with Bader charges (8 atoms, 200 k-points): 18 s on 4 vCPUs (Intel Xeon)."]}}